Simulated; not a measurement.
{"formula": "BiOI", "space_group": "P4/nmm", "property": "the optical frequencies, with the atoms that move in each", "method": {"name": "lattice dynamics at Γ, starting from the crystal as relaxed in r²SCAN0", "program": "our DFT code", "run_in": "r²SCAN0", "as_run": ["Our DFT code calculated the vibrations at Γ by perturbation theory in r²SCAN0, for the relaxed crystal. The force constants come from a coarser k-mesh than usual, and are corrected by the change that r²SCAN shows between the two."], "in_general": "The harmonic frequencies at the zone centre of the primitive cell are calculated in the ground state's own method and magnetic order, for a metal or an insulator. They leave out the longitudinal shift, anharmonicity and the rest of the zone, so they can't show that a crystal is stable. Against 15 or more crystals' measurements, r²SCAN's and HSE06's highest frequency was typically 2 or 3% off, more if soft. Our DFT code gives the force constants, or VASP the forces on displaced atoms, from which our own scripts take them. The scripts impose the crystal's symmetry and the acoustic sum rule, and find the modes."}, "notes": ["Our DFT code calculated the vibrations at Γ by perturbation theory in r²SCAN0, for the relaxed crystal. The force constants come from a coarser k-mesh than usual, and are corrected by the change that r²SCAN shows between the two."], "values": {"lowest_optical_vibration_at_Γ_in_cm⁻¹": 33, "highest_vibration_at_Γ_without_the_longitudinal_shift_in_cm⁻¹": 477}, "structure": {"origin_choice": 2, "cell": {"a": 3.976, "c": 9.589}, "sites": [["Bi", "2c", 0.25, 0.25, 0.1256], ["O", "2a", 0.75, 0.25, 0], ["I", "2c", 0.25, 0.25, 0.6808]], "relaxed_in": "r²SCAN0", "starting_structure": "a measured one from the Crystallography Open Database"}, "notes_on_the_results": {"notes": ["Optical vibrations at Γ in cm⁻¹, each with the element that has the largest share of its kinetic energy: 33 (×2, 60% I), 45 (×2, 51% I), 64 (×2, 52% Bi), 86 (94% I), 100 (64% I), 161 (94% Bi), 233 (×2, 95% O), 376 (100% O), 406 (×2, 100% O), 477 (94% O). In a polar crystal these are the transverse frequencies.", "Each element's frequency in cm⁻¹, if one of its atoms moved in every primitive cell, all in step, with the other atoms held, as a root mean square over sites and directions: Bi 91, O 362 and I 68. That leaves out the forces between an atom and its own copies, the nearest 4.0 Å away, so an atom that moved alone could be far faster. The root mean square of all the frequencies at Γ, with the three acoustic ones as zero, is 219 cm⁻¹."]}, "run_times": {"this_calculation": ["Our DFT code, r²SCAN0 DFPT Γ-point phonons with their ground state (6 atoms, 72 k-points): 3.4 min on 16 vCPUs (AMD EPYC).", "Our DFT code, r²SCAN DFPT Γ-point phonons with their ground state, 2 runs (6 atoms): 18 s (72 k-points) and 34 s (100 k-points) on 4 vCPUs (AMD EPYC).", "Together these used 58 vCPU-minutes."]}}